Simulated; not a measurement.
{"formula": "Cs2Pb(NO3)2Cl2", "space_group": "I4_1/amd", "property": "phonon spectrum", "method": {"name": "harmonic phonons by finite displacements in r²SCAN", "program": "The DFT code for the forces and phonopy 4.13 for the interpolation, with our own scripts for the force constants and sums", "known_error": "In our tests of r²SCAN on insulators without moments, the highest optical frequency at Γ, without any longitudinal shift, was typically 1.3% from the measured one (91 crystals) and the entropy at 298 K 1.2% (62), with nine in ten within about 6 and 4%, but one soft polar mode was 30% too low."}, "notes": ["The force constants are from frozen waves at 4 distinct wavevectors, on a superlattice that is at least 11 Å across.", "The LO–TO splitting is from Born charges and ε∞ found by perturbation theory with r²SCAN.", "The sums over the modes are given whether or not the crystal survives to each temperature, and leave out anharmonicity and thermal expansion.", "An instability between the calculated wavevectors could be missed, as could a weak one to a uniform strain.", "The Debye temperature is that of a Debye spectrum with the same mean frequency, and can lie far from the usual one, which rests on the sound waves.", "The dispersion's lines are in the reciprocal axes of the conventional cell, and run from Γ up to the wave that doubles the primitive cell. A point with * is interpolated, which is least sure for the lowest branches, and can make a real mode imaginary. At ζ = 0 the longitudinal modes have their shift for that direction.", "Wavevectors q are in the reciprocal axes of the conventional cell.", "The vibrations are calculated without spin–orbit coupling, which can shift them with such heavy atoms.", "The remaining notes are on the crystal's structure and ground state.", "The gap in r²SCAN is typically 20 to 30% too narrow, by our tests.", "With spin–orbit coupling a gap in r²SCAN is usually too narrow, so it needn't be nearer the real one than the gap without."], "values": {"has_imaginary_modes": false, "highest_frequency_cm-1": 1500, "optical_frequencies_at_gamma_cm-1": [22, 22, 25, 25, 39, 39, 47, 48, 48, 49, 49, 49, 50, 51, 54, 54, 56, 74, 74, 75, 75, 88, 88, 89, 89, 91, 92, 100, 102, 111, 111, 114, 114, 114, 116, 116, 116, 117, 129, 130, 131, 131, 135, 135, 137, 137, 147, 147, 152, 202, 202, 722, 722, 723, 723, 725, 727, 731, 731, 823, 823, 826, 826, 1070, 1070, 1070, 1071, 1326, 1326, 1334, 1334, 1444, 1449, 1451, 1500], "frequencies_at_zone_boundary_cm-1": {"q = (0, 0, 1)": [12, 12, 14, 14, 28, 28, 29, 29, 38, 38, 48, 48, 49, 49, 51, 51, 54, 54, 57, 57, 74, 74, 75, 75, 88, 88, 90, 90, 94, 94, 110, 110, 111, 111, 114, 114, 116, 116, 116, 116, 130, 130, 131, 131, 135, 135, 137, 137, 147, 147, 155, 155, 202, 202, 722, 722, 723, 723, 727, 727, 731, 731, 823, 823, 826, 826, 1070, 1070, 1071, 1071, 1326, 1326, 1334, 1334, 1450, 1450, 1500, 1500], "q = (1/2, 1/2, 0)": [17, 17, 35, 35, 39, 39, 44, 44, 45, 45, 61, 61, 62, 62, 74, 74, 84, 84, 84, 84, 86, 86, 87, 87, 98, 98, 104, 104, 109, 109, 111, 111, 111, 111, 115, 115, 119, 119, 121, 121, 126, 126, 137, 137, 143, 143, 167, 167, 167, 167, 200, 200, 240, 240, 723, 723, 723, 723, 725, 725, 730, 730, 825, 825, 825, 825, 1070, 1070, 1070, 1070, 1343, 1343, 1343, 1343, 1431, 1431, 1436, 1436], "q = (1/2, 0, 1/2)": [28, 32, 33, 35, 36, 36, 38, 38, 38, 39, 40, 42, 50, 53, 56, 62, 75, 75, 75, 77, 77, 86, 86, 91, 91, 93, 96, 96, 98, 106, 109, 112, 113, 114, 114, 114, 116, 119, 121, 123, 123, 127, 128, 130, 132, 136, 138, 138, 139, 168, 168, 202, 228, 229, 723, 723, 723, 724, 725, 726, 730, 731, 823, 826, 826, 826, 1070, 1070, 1070, 1070, 1331, 1331, 1343, 1371, 1431, 1441, 1445, 1446]}, "dispersion_cm-1": {"(ζ, 0, 0)": {"ζ = 0": [0, 0, 0, 22, 22, 25, 26, 39, 39, 47, 48, 49, 49, 49, 49, 50, 51, 54, 55, 56, 74, 75, 75, 85, 88, 89, 89, 91, 92, 100, 102, 109, 111, 111, 114, 114, 114, 116, 116, 117, 117, 129, 130, 131, 135, 135, 135, 137, 147, 147, 152, 199, 202, 202, 722, 722, 723, 723, 725, 727, 731, 731, 823, 824, 826, 826, 1070, 1070, 1070, 1071, 1326, 1326, 1334, 1348, 1444, 1449, 1451, 1500], "ζ = 1/2*": [28, 32, 34, 35, 36, 36, 37, 38, 39, 39, 40, 42, 50, 53, 56, 63, 75, 75, 75, 77, 78, 86, 86, 91, 91, 93, 94, 97, 98, 106, 110, 112, 112, 114, 114, 115, 116, 118, 122, 123, 123, 127, 128, 129, 132, 136, 138, 138, 138, 168, 168, 202, 228, 229, 723, 723, 723, 724, 725, 726, 730, 731, 823, 826, 826, 826, 1070, 1070, 1070, 1071, 1331, 1331, 1343, 1371, 1431, 1441, 1445, 1446], "ζ = 1": [12, 12, 14, 14, 28, 28, 29, 29, 38, 38, 48, 48, 49, 49, 51, 51, 54, 54, 57, 57, 74, 74, 75, 75, 88, 88, 90, 90, 94, 94, 110, 110, 111, 111, 114, 114, 116, 116, 116, 116, 130, 130, 131, 131, 135, 135, 137, 137, 147, 147, 155, 155, 202, 202, 722, 722, 723, 723, 727, 727, 731, 731, 823, 823, 826, 826, 1070, 1070, 1071, 1071, 1326, 1326, 1334, 1334, 1450, 1450, 1500, 1500]}, "(ζ, ζ, 0)": {"ζ = 0": [0, 0, 0, 22, 22, 25, 26, 39, 39, 47, 48, 49, 49, 49, 49, 50, 51, 54, 55, 56, 74, 75, 75, 85, 88, 89, 89, 91, 92, 100, 102, 109, 111, 111, 114, 114, 114, 116, 116, 117, 117, 129, 130, 131, 135, 135, 135, 137, 147, 147, 152, 199, 202, 202, 722, 722, 723, 723, 725, 727, 731, 731, 823, 824, 826, 826, 1070, 1070, 1070, 1071, 1326, 1326, 1334, 1348, 1444, 1449, 1451, 1500], "ζ = 1/4*": [22, 28, 34, 34, 35, 37, 40, 44, 45, 47, 48, 53, 53, 58, 67, 68, 71, 71, 76, 79, 82, 84, 86, 89, 89, 94, 95, 98, 98, 103, 104, 107, 111, 114, 116, 116, 117, 118, 123, 125, 126, 128, 130, 131, 133, 135, 144, 150, 163, 165, 192, 193, 206, 213, 723, 723, 723, 723, 725, 725, 730, 731, 824, 824, 826, 826, 1069, 1070, 1070, 1071, 1334, 1334, 1347, 1351, 1434, 1441, 1445, 1452], "ζ = 1/2": [17, 17, 35, 35, 39, 39, 44, 44, 45, 45, 61, 61, 62, 62, 74, 74, 84, 84, 84, 84, 86, 86, 87, 87, 98, 98, 104, 104, 109, 109, 111, 111, 111, 111, 115, 115, 119, 119, 121, 121, 126, 126, 137, 137, 143, 143, 167, 167, 167, 167, 200, 200, 240, 240, 723, 723, 723, 723, 725, 725, 730, 730, 825, 825, 825, 825, 1070, 1070, 1070, 1070, 1343, 1343, 1343, 1343, 1431, 1431, 1436, 1436]}, "(0, 0, ζ)": {"ζ = 0": [0, 0, 0, 22, 22, 25, 25, 39, 39, 47, 48, 48, 49, 49, 49, 50, 54, 54, 55, 56, 74, 74, 75, 75, 88, 88, 89, 89, 92, 100, 102, 111, 111, 113, 114, 114, 116, 116, 116, 117, 129, 130, 131, 131, 135, 135, 137, 137, 147, 147, 152, 157, 202, 202, 722, 722, 723, 723, 727, 727, 731, 731, 823, 823, 826, 826, 1070, 1070, 1071, 1071, 1326, 1326, 1334, 1334, 1449, 1451, 1499, 1500], "ζ = 1/2*": [6, 6, 14, 18, 18, 27, 27, 39, 39, 39, 48, 48, 49, 49, 49, 53, 54, 54, 54, 57, 74, 74, 75, 75, 88, 88, 90, 90, 93, 97, 106, 111, 111, 112, 114, 114, 116, 116, 116, 117, 129, 130, 131, 131, 135, 135, 137, 137, 147, 147, 153, 156, 202, 202, 722, 722, 723, 723, 727, 727, 731, 731, 823, 823, 826, 826, 1070, 1070, 1071, 1071, 1326, 1326, 1334, 1334, 1449, 1450, 1499, 1500], "ζ = 1": [12, 12, 14, 14, 28, 28, 29, 29, 38, 38, 48, 48, 49, 49, 51, 51, 54, 54, 57, 57, 74, 74, 75, 75, 88, 88, 90, 90, 94, 94, 110, 110, 111, 111, 114, 114, 116, 116, 116, 116, 130, 130, 131, 131, 135, 135, 137, 137, 147, 147, 155, 155, 202, 202, 722, 722, 723, 723, 727, 727, 731, 731, 823, 823, 826, 826, 1070, 1070, 1071, 1071, 1326, 1326, 1334, 1334, 1450, 1450, 1500, 1500]}}, "density_of_states": {"bin_width_cm-1": 100, "percent_of_modes": [36, 30, 3, 0, 0, 0, 0, 10, 5, 0, 5, 0, 0, 5, 5]}, "mean_frequency_cm-1": 382, "mean_frequency_by_element_cm-1": {"Cs": 49, "Pb": 69, "N": 927, "Cl": 118, "O": 450}, "debye_temperature_of_the_mean_frequency_K": 732, "widest_gap_cm-1": 482, "branch_groups": [{"branches": 54, "range_cm-1": [0, 240], "kinetic_energy_percent": {"O": 39, "Cl": 22, "Cs": 22, "Pb": 11}}, {"branches": 8, "range_cm-1": [722, 731], "kinetic_energy_percent": {"O": 94}}, {"branches": 4, "range_cm-1": [823, 826], "kinetic_energy_percent": {"N": 77, "O": 23}}, {"branches": 4, "range_cm-1": [1069, 1071], "kinetic_energy_percent": {"O": 99}}, {"branches": 4, "range_cm-1": [1326, 1371], "kinetic_energy_percent": {"N": 71, "O": 29}}, {"branches": 4, "range_cm-1": [1429, 1500], "kinetic_energy_percent": {"N": 70, "O": 30}}], "zero_point_energy_meV_per_atom": 71.0, "vibrational_free_energy_meV_per_atom": {"50 K": 70, "100 K": 64, "200 K": 42, "298 K": 11, "600 K": -118, "1000 K": -342}, "vibrational_entropy_J_per_K_mol_atoms": {"50 K": 6.9, "100 K": 15.5, "200 K": 26.4, "298 K": 33.5, "600 K": 47.7, "1000 K": 59.4}, "isochoric_heat_capacity_J_per_K_mol_atoms": {"50 K": 9.7, "100 K": 14.4, "200 K": 17.0, "298 K": 18.6, "600 K": 22.0, "1000 K": 23.6}, "isochoric_specific_heat_at_298_K_J_per_g_K": 0.362, "mean_on_site_force_constant_N_per_m": {"Cs": 24, "Pb": 74, "N": 925, "Cl": 35, "O": 366}, "rms_displacement_along_one_axis_at_298_K_Å": {"Cs": 0.193, "Pb": 0.128, "N": 0.148, "Cl": 0.181, "O": 0.182}, "rms_displacement_along_one_axis_at_0_K_Å": {"Cs": 0.055, "Pb": 0.039, "N": 0.063, "Cl": 0.071, "O": 0.08}, "rms_displacement_by_axis_at_298_K_Å": {"Cs": {"c": 0.218, "perpendicular to c": 0.179}, "Pb": {"c": 0.15, "perpendicular to c": 0.116}, "N": {"c": 0.154, "perpendicular to c": 0.145}, "Cl": {"c": 0.185, "perpendicular to c": 0.178}, "O": {"c": 0.18, "perpendicular to c": 0.183}}}, "structure": {"origin_choice": 2, "cell": {"a": 5.714, "c": 32.814}, "sites": [["Cs", "8e", 0, 0.25, 0.3019], ["Pb", "4a", 0, 0.75, 0.125], ["N", "8e", 0, 0.25, 0.7778], ["Cl", "8e", 0, 0.25, 0.1153], ["O", "8e", 0, 0.25, 0.0099], ["O", "16h", 0, 0.0598, 0.7974]], "relaxed_in": "r²SCAN", "starting_structure": "a measured one from the Crystallography Open Database"}, "ground_state": {"method": "r²SCAN", "program": "dft", "energy_above_hull_meV_per_atom": 0, "magnetic_order": "none"}, "notes_on_the_results": {"notes": ["The optical frequencies at Γ are without the shift of the longitudinal modes, which takes none above the highest.", "The zone's boundary is listed only where a wave doubles the cell. The softest mode there has 36% of its kinetic energy on Cs, 34% on Pb, 15% on Cl and 12% on O, and moves the atoms mostly perpendicular to c. Cl moves furthest."]}, "run_times": {"this_property": ["r²SCAN single point (26 atoms, 72 k-points): 29 s on 4 vCPUs (AMD EPYC).", "r²SCAN single point, 57 runs: from 18 s (26 atoms, 72 k-points) to 56 s (52 atoms, 36 k-points) on 16 vCPUs (AMD EPYC), summing to 35 min.", "r²SCAN DFPT permittivity and Born charges with their ground state (26 atoms, 25 k-points, 6×6×6 k-mesh for the density and further k-points of its own for the field's response): 60 s on 16 vCPUs (AMD EPYC).", "phonopy, phonon spectrum and thermal properties from given force constants (26 atoms): 6 s on 4 vCPUs (AMD EPYC).", "phonopy, phonon density of states from given force constants (26 atoms): 4 s on 4 vCPUs (AMD EPYC).", "phonopy, phonon dispersion from given force constants (26 atoms): 2 s on 4 vCPUs (AMD EPYC).", "Together these used 9.6 vCPU-hours."]}}